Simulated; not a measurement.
{"formula": "LaRu4P12", "space_group": "Im-3", "property": "the elastic constants, and the bulk, shear and Young's moduli", "method": {"name": "small strains, starting from the crystal as relaxed in rVV10", "program": "VASP 6.6.1", "run_in": "rVV10", "as_run": ["VASP strained the relaxed crystal, in rVV10."], "in_general": "The cell is strained slightly along each independent direction, its atoms are relaxed, and the elastic constants are read from the stresses, in the ground state's own method and magnetic order. The moduli are Hill's means for a dense polycrystal at 0 K. They say how a perfect crystal gives at first, and nothing of when it yields or breaks. Our DFT code, VASP or ABINIT gives the forces and stresses, and our own scripts fit the constants to them. Outside our DFT code they also relax the atoms, and they correct VASP's stress for its cutoff."}, "notes": ["VASP strained the relaxed crystal, in rVV10."], "structure": {"cell": {"a": 8.195}, "sites": [["La", "2a", 0, 0, 0], ["Ru", "8c", 0.25, 0.25, 0.25], ["P", "24g", 0, 0.1431, 0.3579]], "relaxed_in": "rVV10", "starting_structure": "a calculated one from the Materials Project"}, "values": {"bulk_modulus_in_GPa": 149, "shear_modulus_in_GPa": 96, "Young's_modulus_in_GPa": 237}, "notes_on_the_results": {"notes": ["Elastic constants in GPa (atoms relaxed under strains of about 2%): C₁₁ = 273, C₁₂ = 87.5, C₄₄ = 98.6.", "A polycrystal, by Hill's mean: bulk modulus 149 GPa, shear modulus 96.1 GPa, Young's modulus 237 GPa, Poisson's ratio 0.23."]}, "run_times": {"this_calculation": ["The learned potential PET-OMat, finite-difference Hessian to precondition DFT's relaxation, 2 runs (17 atoms): 10 s each on 4 vCPUs (AMD EPYC).", "VASP, rVV10 relaxation in a fixed cell for the elastic constants, 2 runs (17 atoms, 8×8×8 k-mesh): 12 min (3 steps) and 21 min (4 steps) on 32 vCPUs (AMD EPYC).", "Together these used 17 vCPU-hours."]}}